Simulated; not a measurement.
{"material": "amorphous Hf₅₇Al₂₈Ba₁₅ oxide", "family": "amorphous high-κ oxides", "design": {"base": "Hf", "second": "Al", "second_percent": 28, "third": "Ba", "third_percent": 15, "fourth": null, "fourth_percent": 0, "nitrogen": 0}, "nominal_atomic_percent": {"Al": 10.33, "Ba": 5.54, "Hf": 21.03, "O": 63.1}, "method": "One cell of this glass, which learned potentials quenched from the melt and DFT then relaxed. One cell's values scatter about the glass's. Springs kept the hot anions from pairing. So fast a quench leaves more disorder than a real glass has, and the composition may really crystallise or unmix. VASP then calculated the cells in r²SCAN+rVV10 at one k-point, without spin. A cell counts as relaxed if no force is over 0.15 eV/Å. A learned potential proposes how the ions follow a strain or a field, and directions in which it slides are pinned. That can leave one cell's modulus a fifth too high. The moduli are Voigt's averages, an upper bound. Neighbours are counted within 1.32 times the cation's usual distance to its three nearest anions, and their means are over the cations. The mean bond length averages each kind of bond's median. The formation energy is from the elements' crystals and molecules, whose runs had their own cutoff and k-meshes, with no correction. The electrons' responses are plain r²SCAN's. The spectrum is of independent electrons on a finer mesh, with the empty bands raised by HSE06's shift. Tauc's line is fitted where α is 30,000 to 200,000 per cm, and no gap is given where it ends well below the cells' lowest transitions. The index is at 633 nm, from ε∞ in a finite field, with that spectrum's dispersion.", "check_against_measurements": {"summary": "Against measurements on dense films and bulk glasses of oxides and oxynitrides, this method's mean error, and its root-mean-square error in a change, were: density 1% low and 5% (45 cases); Young's modulus 18% low and 21% (29 cases); index 1% high and 3% (34 cases); dielectric constant κ 3% low and 37% (76 cases); Tauc gap 13% low and 23% (31 cases, and 1 with no value). Over amorphous materials of all sorts, they were 1% high and 2% for 50 bond lengths, and 1% high and 13% for 53 coordination numbers. No formation energy or thermal conductivity was compared.", "properties": {"density": {"bar": "met", "least_change_taken_as_resolved": "12%"}, "Young's modulus": {"bar": "missed, with an error in a change of 21% (23% among films), against a bar of 11% and 64% for predicting no change", "least_change_taken_as_resolved": "26%"}, "refractive index": {"bar": "missed, with an error in a change of 4.1% among films, against a bar of 3.5% and 19% for predicting no change", "least_change_taken_as_resolved": "7%"}, "dielectric constant κ": {"bar": "missed, with an error in a change of 37% (45% among films), against a bar of 15% and 90% for predicting no change", "least_change_taken_as_resolved": "57%"}, "Tauc gap": {"bar": "missed, with an error in a change of 23%, against a bar of 9% and 39% for predicting no change", "least_change_taken_as_resolved": "26%"}, "mean bond length": {"bar": "missed, with an error in a change of 2.7% among films, against a bar of 2% and 22% for predicting no change", "least_change_taken_as_resolved": "4%"}, "mean coordination number": {"bar": "missed, with an error in a change of 13% (15% among films), against a bar of 10% and 69% for predicting no change", "least_change_taken_as_resolved": "17%"}}}, "atoms_in_the_cell": {"Al": 10, "Ba": 5, "Hf": 21, "O": 62}, "density_g_per_cm3": 7.394, "youngs_modulus_gpa": 119.364, "mean_coordination": 6.0, "mean_bond_length_angstrom": 2.181, "formation_energy_ev_per_atom": -3.559, "static_dielectric_constant": 15.541, "refractive_index": 1.949, "tauc_gap_ev": 5.501, "bulk_modulus_gpa": 121.405, "shear_modulus_gpa": 44.667, "electronic_dielectric_constant": 3.704, "hse06_gap_between_levels_at_gamma_ev": 5.357, "failures": [], "structure_from_the_learned_potential": {"cubic_cell_side_angstrom": 10.868, "positions_angstrom": {"Al": [[2.01, 1.999, 6.896], [10.516, 2.741, 8.305], [1.014, 5.537, 2.914], [9.869, 7.237, 1.496], [9.539, 9.135, 6.039], [0.112, 1.357, 2.166], [2.867, 3.256, 4.005], [9.934, 1.271, 5.599], [2.204, 5.101, 10.821], [7.852, 8.116, 8.509]], "Ba": [[7.498, 5.018, 7.334], [7.039, 0.624, 8.003], [6.605, 9.548, 0.772], [4.701, 6.211, 3.237], [10.376, 10.185, 9.21]], "Hf": [[1.405, 2.123, 10.574], [9.573, 9.921, 3.082], [8.374, 5.751, 4.062], [3.534, 10.398, 8.819], [1.668, 8.834, 3.592], [2.896, 0.07, 1.669], [1.636, 7.925, 7.103], [4.528, 3.202, 8.985], [5.656, 2.387, 1.466], [4.795, 6.974, 9.441], [3.738, 10.654, 5.531], [3.489, 5.378, 6.831], [6.875, 0.103, 4.365], [0.001, 4.679, 5.783], [8.831, 2.386, 0.0], [7.253, 5.227, 0.579], [5.984, 8.144, 6.121], [5.544, 2.967, 5.191], [2.097, 8.002, 10.7], [10.063, 5.455, 9.615], [8.413, 2.569, 3.399]], "O": [[3.132, 6.969, 8.155], [4.234, 8.872, 9.998], [3.394, 6.414, 0.089], [7.023, 4.177, 4.616], [1.552, 5.94, 6.403], [4.764, 0.575, 1.437], [10.238, 1.191, 3.853], [2.606, 0.323, 7.136], [2.97, 3.425, 7.498], [1.384, 4.263, 4.147], [5.508, 3.753, 10.797], [4.628, 1.196, 9.077], [2.042, 6.918, 3.341], [2.751, 8.923, 1.546], [1.826, 9.038, 8.915], [10.211, 6.226, 2.925], [0.604, 10.387, 2.371], [4.178, 3.205, 2.781], [5.795, 3.064, 7.197], [8.144, 1.553, 5.345], [0.199, 2.473, 6.376], [0.352, 8.008, 0.698], [4.829, 5.151, 8.434], [7.912, 8.861, 6.906], [4.0, 4.291, 5.081], [2.407, 8.897, 5.532], [3.004, 10.454, 3.649], [10.556, 1.062, 0.319], [10.165, 4.401, 7.731], [9.141, 1.805, 8.846], [7.443, 3.464, 1.732], [5.43, 0.939, 5.625], [7.243, 6.045, 2.407], [5.497, 9.466, 4.594], [7.904, 9.45, 9.58], [4.533, 6.785, 5.843], [1.463, 4.803, 1.446], [2.838, 3.555, 10.221], [4.673, 9.642, 7.201], [6.336, 1.927, 3.472], [6.222, 6.777, 10.803], [9.511, 3.93, 4.396], [9.763, 2.67, 1.89], [10.702, 8.868, 4.456], [8.9, 6.758, 8.732], [10.63, 8.299, 7.188], [10.005, 10.765, 6.602], [1.788, 1.84, 1.807], [9.155, 6.049, 0.46], [2.42, 0.302, 10.517], [1.131, 1.783, 8.575], [7.071, 6.905, 5.033], [7.134, 1.39, 0.133], [10.792, 3.487, 10.064], [2.815, 1.885, 5.176], [8.832, 8.575, 1.899], [8.029, 0.352, 2.665], [8.259, 4.171, 9.965], [9.588, 6.12, 5.665], [8.373, 9.678, 4.686], [1.087, 6.122, 9.84], [6.255, 7.413, 8.087]]}}, "structure_relaxed_by_dft": {"cubic_cell_side_angstrom": 10.856, "positions_angstrom": {"Al": [[1.995, 1.99, 6.9], [10.497, 2.738, 8.292], [1.002, 5.517, 2.9], [9.854, 7.223, 1.483], [9.535, 9.108, 6.02], [0.13, 1.367, 2.177], [2.827, 3.252, 4.017], [9.932, 1.264, 5.594], [2.217, 5.093, 10.809], [7.844, 8.115, 8.495]], "Ba": [[7.459, 5.015, 7.307], [7.032, 0.637, 7.973], [6.597, 9.515, 0.773], [4.709, 6.205, 3.28], [10.372, 10.187, 9.202]], "Hf": [[1.403, 2.138, 10.577], [9.579, 9.905, 3.071], [8.353, 5.748, 4.052], [3.541, 10.396, 8.815], [1.683, 8.817, 3.581], [2.893, 0.067, 1.664], [1.636, 7.92, 7.102], [4.522, 3.196, 8.952], [5.701, 2.345, 1.438], [4.792, 6.973, 9.433], [3.729, 10.645, 5.521], [3.477, 5.367, 6.845], [6.875, 0.1, 4.346], [10.845, 4.7, 5.789], [8.842, 2.397, 0.012], [7.237, 5.217, 0.575], [5.976, 8.15, 6.124], [5.482, 2.962, 5.094], [2.093, 7.983, 10.674], [10.038, 5.444, 9.599], [8.421, 2.565, 3.395]], "O": [[3.116, 6.965, 8.177], [4.226, 8.868, 9.997], [3.4, 6.403, 0.096], [6.981, 4.175, 4.576], [1.544, 5.943, 6.404], [4.767, 0.561, 1.433], [10.243, 1.192, 3.849], [2.609, 0.325, 7.147], [2.953, 3.414, 7.506], [1.346, 4.25, 4.143], [5.503, 3.742, 10.798], [4.656, 1.196, 9.084], [2.034, 6.894, 3.338], [2.726, 8.909, 1.54], [1.828, 9.045, 8.902], [10.196, 6.209, 2.909], [0.621, 10.382, 2.37], [4.228, 3.163, 2.892], [5.735, 3.077, 7.138], [8.146, 1.537, 5.327], [0.193, 2.475, 6.377], [0.333, 8.005, 0.674], [4.832, 5.149, 8.437], [7.901, 8.86, 6.892], [3.932, 4.312, 5.095], [2.414, 8.887, 5.529], [3.017, 10.439, 3.638], [10.549, 1.066, 0.338], [10.129, 4.393, 7.719], [9.13, 1.794, 8.848], [7.474, 3.455, 1.709], [5.421, 0.947, 5.578], [7.226, 6.044, 2.396], [5.482, 9.454, 4.59], [7.888, 9.457, 9.559], [4.535, 6.776, 5.875], [1.466, 4.772, 1.438], [2.84, 3.551, 10.199], [4.686, 9.643, 7.198], [6.362, 1.913, 3.433], [6.227, 6.78, 10.784], [9.478, 3.937, 4.418], [9.786, 2.691, 1.898], [10.701, 8.844, 4.446], [8.877, 6.751, 8.722], [10.616, 8.285, 7.191], [10.007, 10.741, 6.586], [1.81, 1.846, 1.822], [9.144, 6.02, 0.463], [2.429, 0.327, 10.499], [1.123, 1.787, 8.576], [7.051, 6.895, 5.027], [7.133, 1.382, 0.15], [10.767, 3.485, 10.051], [2.791, 1.879, 5.183], [8.818, 8.553, 1.903], [8.048, 0.35, 2.653], [8.241, 4.164, 9.936], [9.574, 6.149, 5.651], [8.368, 9.658, 4.671], [1.087, 6.105, 9.833], [6.25, 7.411, 8.081]]}}, "run_times": ["melt and quench on the learned potential PET-MAD-S 1.6 (with VASP's single points, to correct its pressure), 6 runs (97 to 103 atoms): 6,800 to 8,560 s each on 4 vCPUs (AMD EPYC).", "r²SCAN+rVV10 relaxation in VASP, 6 runs (97 to 103 atoms): 514 to 1,581 s each on 16 vCPUs (AMD EPYC, Intel Xeon).", "r²SCAN response to a field in VASP, 4 runs (98 to 100 atoms): 861 to 1,764 s each on 16 vCPUs (AMD EPYC, Intel Xeon).", "r²SCAN+rVV10 force constants in VASP, 4 runs (98 to 100 atoms): 704 to 1,669 s each on 16 vCPUs (AMD EPYC, Intel Xeon).", "r²SCAN+rVV10 elastic constants in VASP, 6 runs (97 to 103 atoms): 1,223 to 2,543 s each on 16 vCPUs (AMD EPYC).", "HSE06 levels in VASP, 4 runs (98 to 100 atoms): 259 to 368 s each on 16 vCPUs (AMD EPYC, Intel Xeon).", "r²SCAN optical spectrum in VASP, 4 runs (98 to 100 atoms): 580 to 1,037 s each on 16 vCPUs (AMD EPYC, Intel Xeon)."]}